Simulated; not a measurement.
{"formula": "La5RhAu2N", "space_group": "Cmc2_1", "property": "electric field gradients and quadrupole couplings", "method": {"name": "r²SCAN", "program": "dft", "known_error": "These runs use's own PAW data, which differ from the ground state's."}, "notes": ["The gradients are for atoms at rest. Vzz is the tensor's principal value of largest size. A coupling is the size of eQVzz/h, for the isotope's tabulated quadrupole moment Q (Stone, IAEA, INDC(NDS)-0833, 2021). A site's number counts its element's sites in the structure's order.", "Spin–orbit coupling is left out, which can move the gradients at and beside Au. In our tests it moved some heavy elements' by next to nothing, and Bi's in Bi₂Se₃ by over half."], "caution": "Some of these results are doubtful; see the notes after them.", "values": {"sites": {"La1": {"Vzz_1e21_V_per_m2": -6.36, "asymmetry": 0.05, "isotope": "139La", "quadrupole_coupling_size_MHz": 31.7, "highest_NQR_line_MHz": 6.79}, "La2": {"Vzz_1e21_V_per_m2": 13.3, "asymmetry": 0.55, "isotope": "139La", "quadrupole_coupling_size_MHz": 66.3, "highest_NQR_line_MHz": 13.8}, "La3": {"Vzz_1e21_V_per_m2": -15.5, "asymmetry": 0.02, "isotope": "139La", "quadrupole_coupling_size_MHz": 77.2, "highest_NQR_line_MHz": 16.6}, "La4": {"Vzz_1e21_V_per_m2": 6.29, "asymmetry": 0.24, "isotope": "139La", "quadrupole_coupling_size_MHz": 31.4, "highest_NQR_line_MHz": 6.68}, "La5": {"Vzz_1e21_V_per_m2": -15.9, "asymmetry": 0.62, "isotope": "139La", "quadrupole_coupling_size_MHz": 79.1, "highest_NQR_line_MHz": 16.3}, "Rh": {"Vzz_1e21_V_per_m2": 3.36, "asymmetry": 0.99}, "Au1": {"Vzz_1e21_V_per_m2": 18.5, "asymmetry": 0.82, "Vzz_axis": "along a", "isotope": "197Au", "quadrupole_coupling_size_MHz": 244, "highest_NQR_line_MHz": 135}, "Au2": {"Vzz_1e21_V_per_m2": -28.7, "asymmetry": 0.17, "Vzz_axis": "at 59° to its shortest bond (to La)", "isotope": "197Au", "quadrupole_coupling_size_MHz": 380, "highest_NQR_line_MHz": 191}, "N": {"Vzz_1e21_V_per_m2": 1.26, "asymmetry": 0.47, "isotope": "14N", "quadrupole_coupling_size_MHz": 0.623, "highest_NQR_line_MHz": 0.541}}}, "structure": {"cell": {"a": 4.139, "b": 18.082, "c": 13.413}, "sites": [["La", "4a", 0, 0.0036, 0], ["La", "4a", 0, 0.1442, 0.2297], ["La", "4a", 0, 0.183, 0.6074], ["La", "4a", 0, 0.2178, 0.9014], ["La", "4a", 0, 0.4588, 0.237], ["Rh", "4a", 0, 0.2936, 0.2555], ["Au", "4a", 0, 0.3674, 0.548], ["Au", "4a", 0, 0.3917, 0.9063], ["N", "4a", 0, 0.0507, 0.6522]], "relaxed_in": "r²SCAN", "starting_structure": "a calculated one from the Alexandria database"}, "ground_state": {"method": "r²SCAN", "program": "dft", "energy_above_hull_meV_per_atom": 25, "magnetic_order": "none"}, "notes_on_the_results": {"notes": ["By Löwdin's projections in the DFT code, Au1's d orbitals hold 9.59 electrons, and dxy + dx²−y² − (dxz + dyz)/2 − dz² is +0.01, with z along the axis of Vzz; Au2's d orbitals hold 9.59 electrons, and dxy + dx²−y² − (dxz + dyz)/2 − dz² is −0.01, with z along the axis of Vzz. These counts move charge from anions to cations, so they compare only between sites with like neighbours, and to about 0.03 electron. A positive imbalance makes Vzz more positive, but uneven p orbitals, which aren't counted, often outweigh it.", "The gradient at Au1 and Au2 is less sure than the known error says. Those of linear gold(I) were 11 to 38% too small, and those of square-planar gold(III) up to 1.9 mm/s off, most of all where the measured one is near zero.", "At La1, La2, La3, La4, La5, Rh and N, a coarser mesh of k-points may change the gradient by up to a quarter, or by 0.04 × 10²¹ V/m² where it is small.", "Where the asymmetry is near 1, Vzz's sign and axis say little."]}, "run_times": {"this_property": ["r²SCAN single point with electric field gradients (18 atoms, 432 k-points): 3.1 min on 16 vCPUs (Intel Xeon).", "r²SCAN single point with electric field gradients on a coarser k-mesh as a check (18 atoms, 180 k-points): 2.1 min on 4 vCPUs (Intel Xeon).", "r²SCAN single point (18 atoms, 180 k-points): 49 s on 16 vCPUs (AMD EPYC).", "Together these used 71 vCPU-minutes."]}}